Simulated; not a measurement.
{"formula": "C22H16N6O10Zn", "space_group": "P-1", "property": "relaxed structure and formation energy", "method": {"name": "r²SCAN+rVV10", "program": "dft", "known_error": "On molecular and organic crystals with hydrogen in our tests, none with a Hubbard U, it put 14 formation energies 0.1 eV per atom below their measured enthalpies, and made volumes 5% too small, on average. Its competing phases and elements may have used any of our builds. Put on one zero, their energies agreed within 0.13 meV per atom in nine of ten, but about one magnetic run in fifty ended in another state."}, "notes": ["The hull is built from a list of measured and predicted phases of these elements, in the same method. Most of those were relaxed by a learned potential and then loosely by DFT, which in a few left the potential's cell as it was.", "The formation energy leaves out zero-point energy, which matters with so much hydrogen.", "The cohesive energy is relative to free atoms, and not to free molecules.", "An organic compound can lie far above the hull and still keep, since its bonds change only over high barriers.", "The groups are judged by their atoms' distances, and leave out bonds to metals.", "A label such as C1 counts that element's sites, in the structure's order.", "The formation energy is relative to hcp Zn, graphite, O₂ molecules, N₂ molecules and H₂ molecules.", "Our list of phases has no other structure of this formula, so none was compared.", "In a crystal of molecules, the gap in r²SCAN+rVV10 was typically 35 to 45% narrower than by G₀W₀ in our tests."], "structure": {"cell": {"a": 6.804, "b": 7.874, "c": 10.198, "alpha": 96.14, "beta": 91.23, "gamma": 94.56}, "sites": [["Zn", "1a", 0, 0, 0], ["C", "2i", 0.0255, 0.8266, 0.2303], ["C", "2i", 0.0261, 0.7241, 0.3333], ["C", "2i", 0.0663, 0.4393, 0.6879], ["C", "2i", 0.1337, 0.9911, 0.2713], ["C", "2i", 0.1433, 0.8234, 0.4471], ["C", "2i", 0.1431, 0.3773, 0.9102], ["C", "2i", 0.1524, 0.4891, 0.8132], ["C", "2i", 0.2072, 0.9926, 0.4001], ["C", "2i", 0.274, 0.254, 0.2484], ["C", "2i", 0.3226, 0.1355, 0.4557], ["C", "2i", 0.3551, 0.2682, 0.376], ["O", "2i", 0.1793, 0.7767, 0.5538], ["O", "2i", 0.2602, 0.9093, 0.9327], ["O", "2i", 0.4091, 0.6886, 0.0827], ["O", "2i", 0.4433, 0.6436, 0.2878], ["O", "2i", 0.4454, 0.1133, 0.7738], ["N", "2i", 0.0535, 0.2173, 0.8893], ["N", "2i", 0.1611, 0.1146, 0.1938], ["N", "2i", 0.4691, 0.7388, 0.1994], ["H", "2i", 0.0733, 0.5278, 0.6133], ["H", "2i", 0.2105, 0.4178, 1.0066], ["H", "2i", 0.2257, 0.6163, 0.8364], ["H", "2i", 0.3024, 0.3588, 0.189], ["H", "2i", 0.3381, 0.8447, 0.9895], ["H", "2i", 0.3476, 0.9864, 0.8856], ["H", "2i", 0.3851, 0.1449, 0.5553], ["H", "2i", 0.4456, 0.3839, 0.4115]], "relaxed_in": "r²SCAN+rVV10", "before_relaxation": {"source": "a measured one from the Crystallography Open Database", "space_group": "P-1", "cell": {"a": 6.989, "b": 8.283, "c": 10.222, "alpha": 94.91, "beta": 91.39, "gamma": 99.86}, "sites": [["Zn", "1a", 0, 0, 0], ["C", "2i", 0.021, 0.824, 0.2302], ["C", "2i", 0.0245, 0.724, 0.3316], ["C", "2i", 0.0667, 0.4356, 0.6903], ["C", "2i", 0.1297, 0.9885, 0.2719], ["C", "2i", 0.1396, 0.8255, 0.4458], ["C", "2i", 0.1497, 0.3769, 0.9093], ["C", "2i", 0.1543, 0.4853, 0.8144], ["C", "2i", 0.2024, 0.992, 0.3998], ["C", "2i", 0.2673, 0.247, 0.2471], ["C", "2i", 0.3162, 0.1354, 0.4539], ["C", "2i", 0.3481, 0.2664, 0.3761], ["O", "2i", 0.1753, 0.7801, 0.5513], ["O", "2i", 0.2496, 0.9233, 0.9354], ["O", "2i", 0.4025, 0.7023, 0.0738], ["O", "2i", 0.4368, 0.636, 0.2704], ["O", "2i", 0.4592, 0.1196, 0.7732], ["N", "2i", 0.0607, 0.2182, 0.8891], ["N", "2i", 0.157, 0.11, 0.1949], ["N", "2i", 0.4591, 0.7381, 0.1893], ["H", "2i", 0.0703, 0.5079, 0.6253], ["H", "2i", 0.2105, 0.4143, 0.9909], ["H", "2i", 0.2169, 0.5936, 0.8334], ["H", "2i", 0.2929, 0.3353, 0.1959], ["H", "2i", 0.306, 0.872, 0.98], ["H", "2i", 0.313, 0.984, 0.887], ["H", "2i", 0.3697, 0.1444, 0.539], ["H", "2i", 0.4225, 0.3663, 0.4091]]}}, "values": {"formation_energy_eV_per_atom": -0.234, "energy_above_hull_meV_per_atom": 372, "cohesive_energy_eV_per_atom": 5.07, "band_gap_eV": 2.24, "gap_is_direct": false, "least_direct_gap_eV": 2.26, "density_g_per_cm3": 1.81, "volume_Å3_per_atom": 9.84, "magnetic_order": "none", "covalent_groups_of_non_metals_per_formula_unit": {"C11H6N2O": 2, "H2O": 2, "NO3": 2}, "dimensions_of_bonding": 0, "is_polar": false, "nearest_neighbours_Å": {"O–H": 0.98, "C–H": 1.08, "C–O": 1.21, "O–N": 1.24, "C–N": 1.32, "C–C": 1.38, "Zn–O": 2.06}, "neighbours": {"Zn": "2 O at 2.06 Å and 4 N (2 at 2.16 and 2 at 2.30 Å) [ZnO₂N₄ octahedron, angles 82 to 98°]", "C1 and C4": "1 N at 1.32 Å and 2 C at 1.39 to 1.45 Å", "C2 and C8": "3 C at 1.38 to 1.50 Å", "C3, C7, C10 and C11": "1 H at 1.08 Å and 2 C at 1.38 to 1.40 Å (C–C–C 116 to 121°)", "C5": "1 O at 1.21 Å and 2 C at 1.50 Å", "C6 and C9": "1 H at 1.08 Å, 1 N at 1.35 Å and 1 C at 1.39 Å (N–C–C 123°)", "O1": "1 C at 1.21 Å", "O2": "2 H at 0.98 Å (110° apart) and 1 Zn at 2.06 Å", "O3, O4 and O5": "1 N at 1.24 to 1.26 Å", "N1 and N2": "2 C at 1.32 to 1.35 Å (115° apart) and 1 Zn at 2.16 to 2.30 Å", "N3": "3 O (1 at 1.24 and 2 at 1.26 Å)", "H1, H2, H3, H4, H7 and H8": "1 C at 1.08 Å", "H5 and H6": "1 O at 0.98 Å, facing 1 O at 1.71 to 1.72 Å (O–H···O 162 to 164°)"}, "lowest_mixture_of_other_formulas": [{"formula": "C", "share_of_atoms": 0.33}, {"formula": "NH4CH2O2N", "space_group": "Ibam", "share_of_atoms": 0.325, "formation_energy_eV_per_atom": -0.731, "structure_is_from": "the Materials Project"}, {"formula": "NH4HCO3", "space_group": "Pccn", "share_of_atoms": 0.227, "formation_energy_eV_per_atom": -0.965, "structure_is_from": "the Materials Project"}, {"formula": "ZnCO3", "space_group": "R-3c", "share_of_atoms": 0.091, "formation_energy_eV_per_atom": -1.623, "structure_is_from": "the Materials Project"}, {"formula": "N2", "space_group": "P4_2/mnm", "share_of_atoms": 0.027, "formation_energy_eV_per_atom": -0.047, "structure_is_from": "the Materials Project"}], "energy_above_that_mixture_meV_per_atom": 372}, "measured": ["Measured at 298 K: a = 6.989 Å, b = 8.283 Å, c = 10.222 Å, α = 94.91°, β = 91.39° and γ = 99.86° (Zhang et al., Acta Crystallographica E, 2003; COD 2202630). The relaxed volume is 6.8% smaller. In the measured cell, the relaxed fractional coordinates put every atom but H within 0.19 Å of its measured place, and every H within 0.37 Å. A measured place of H is often rough, above all where it was found with X-rays, which hardly see H and put it too near the atom that it is bonded to."], "notes_on_the_results": {"notes": ["DFT reaches this structure both by itself and after a learned potential has taken the relaxation's first steps. No distortion of lower symmetry was looked for, except any that an order of spins or orbitals brings, so the crystal may be unstable against one.", "Its volume ends 7% smaller than in the measured structure from which it began. The calculation leaves out thermal and zero-point expansion.", "The strongest bonds, judged by their lengths, form separate ZnC₂₂O₄N₄H₁₆ and NO₃ groups, and the shortest contact between those is O–H at 1.71 Å. Between atoms other than H it is O–O at 2.67 Å.", "No moments survive from a start with parallel spins.", "The band gap is indirect, from the zone-boundary point k = (0, 0.5, 0) to a point near k = (0.06, 0.11, −0.5). The least direct gap lies at a point near k = (0.03, 0.09, −0.47). Here k is in the reciprocal axes of the conventional cell."]}, "run_times": {"relaxation_and_ground_state": ["The learned potential PET-MAD, first guess at the structure, which DFT may not use (55 atoms): 44 s on 4 vCPUs (AMD EPYC).", "r²SCAN+rVV10 single point, 2 runs (55 atoms, 18 k-points, spin-polarised): 13 to 32 s each on 16 vCPUs.", "r²SCAN+rVV10 relaxation, 5 runs (55 atoms): from 11 s (18 k-points, 2 steps) to 30 s (18 k-points, 15 steps) on 16 vCPUs, summing to 90 s.", "r²SCAN+rVV10 single point with band energies, 3 runs (55 atoms, 18 k-points): from 10 s (bands at 46 k-points) to 25 s (bands at 89 k-points) on 16 vCPUs, summing to 48 s.", "Together these used 52 vCPU-minutes."]}}